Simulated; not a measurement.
{"material": "amorphous SiO₂/largely crystalline HfO₂ with an oxide layer of 50% La and 50% U", "family": "dipole layers between amorphous silica and largely crystalline hafnia", "design": {"dopant": "U", "codopant": "La", "share": 50}, "added_cations_1e14_per_cm2": {"La": 3.63, "U": 3.63}, "method": "Learned potentials made this structure. NEP89 quenched the two films, and PET-MAD relaxed them, and then, with every mass set to 25 u, melted the middle of the stack at 5000 K, held it at 3200 K for 4.5 ps, cooled it to 1400 K in 9 ps and then to 100 K, and relaxed it. r²SCAN at 500 eV (PAW, Γ point, dipole correction) then relaxed it for up to 12 steps, towards 0.12 eV/Å. Atoms tagged 0 stayed where the potentials put them, and those tagged 2 moved as one body. The undoped stacks' and crystalline oxides' values were calculated beforehand in the DFT code, with the same PAW files. A threshold shift is the vacuum step of a blank, which is the same stack with a layer of HfO₂, less this stack's.", "check_against_measurements": "This method missed its check: for six elements, differences between mean shifts were 0.32 V off, where 0.25 was allowed and predicting no change gives 0.44. That supports a large change's direction, and not its size. The other quantities are unchecked. No measured shift was compared for U.", "limits": "There is no silicon channel, gate metal or fixed charge, and the layer was put at the interface by hand. The potentials have no explicit long-range electrostatics. PET-MAD's energies favour large dipoles more than r²SCAN's do, so it probably exaggerates differences between layers. The slab's free faces can set its gap. The melt's height is fixed by an assumed volume for each oxide, which the added thickness mostly repeats.", "note": "This is one small glass. Its step scatters from glass to glass by 0.6 to 1.2 V, depending on the layer, so only the mean of many is a prediction. A state's shares are as the DFT code divides it among the atoms, and another division would give other shares.", "zero_of_the_shifts": "The blank only adds HfO₂ to HfO₂, which should shift nothing, yet its vacuum step lies 0.26 ± 0.05 V from that of the stack with no layer, for an unknown cause. So the zero of these shifts is unsure by about that much, and those from the blank were mostly more negative than the measured ones.", "threshold_shift_of_all_cells_V": {"mean": -0.339, "standard_error": 0.064, "cells": 125, "mean_from_the_stack_with_no_layer": -0.081}, "r2SCAN": {"vacuum_step_hafnia_less_silica_eV": -0.751, "slab_gap_eV": 1.742, "highest_filled_state_shares": {"O": 0.95, "Si": 0.0, "Hf": 0.04, "U": 0.0, "La": 0.0}, "lowest_empty_state_shares": {"O": 0.12, "Si": 0.0, "Hf": 0.0, "U": 0.88, "La": 0.0}, "threshold_shift_V": -0.247, "largest_force_left_eV_per_angstrom": 0.097, "dopants": {"La": {"effective_coordination_number": 5.36, "oxygen_bond_angstrom": 2.428, "share_of_its_oxygens_on_Si": 0.45, "share_of_its_oxygens_on_Hf": 0.35}, "U": {"effective_coordination_number": 4.15, "oxygen_bond_angstrom": 2.0, "share_of_its_oxygens_on_Si": 0.21, "share_of_its_oxygens_on_Hf": 0.37}}, "Si_O_Si_bridges": 42, "oxygens_on_one_Si": 12, "O_O_bonds": 0}, "structure_from_the_learned_potentials": {"cell_angstrom": [10.5, 10.5, 30.0], "elements": "O O Si Si Si Si O Si O O O Si O O O O O O O O Si Si Si Si O O O O O O O Si O O O O O O Si O Si O O O Si Si Si Si O O Si Si Si O O O Si O O O O O O Si Si Si O O O O O O Hf O O O Hf O Hf O O Hf Hf O Hf O O O O Hf O Hf Hf O O O O O O O O O O O O O O O O Hf O O Hf Hf O Hf O O O O Hf Hf Hf O Hf Hf Hf Hf O O O O O O Hf O O O O Hf Hf O O Hf O U O O La O O O O La O O O O O U O U O O O O O La La U", "tags": "01000011111001110101001001000010001001101101101111101111101100010011000011211122222122212221112211222121211111121222211212121221121122211211212111111111111111111111111111", "positions_angstrom": [[1.488, 1.186, 6.999], [3.873, 1.266, 10.261], [5.208, 3.607, 6.343], [2.001, 6.512, 8.564], [0.108, 1.765, 7.694], [2.524, 10.424, 6.773], [9.754, 0.516, 11.647], [0.142, 9.177, 16.674], [3.239, 2.427, 12.697], [4.015, 10.375, 12.527], [0.209, 9.591, 15.08], [10.142, 4.735, 7.993], [2.964, 9.984, 8.292], [10.258, 6.175, 14.057], [5.232, 9.484, 9.808], [7.437, 8.812, 10.834], [0.076, 7.246, 5.2], [7.15, 7.945, 15.893], [6.92, 10.474, 6.212], [6.396, 9.246, 13.199], [5.449, 0.636, 6.546], [6.545, 5.991, 6.485], [4.74, 5.69, 11.78], [3.738, 6.014, 6.208], [5.057, 3.62, 7.96], [6.541, 3.588, 9.848], [7.717, 6.801, 5.729], [5.443, 2.107, 5.866], [2.614, 6.814, 5.376], [1.752, 9.341, 5.841], [2.288, 7.181, 10.007], [5.653, 4.68, 9.023], [9.348, 0.839, 7.184], [1.266, 7.563, 7.568], [3.863, 6.612, 15.935], [9.539, 5.99, 7.173], [3.376, 6.123, 7.793], [0.351, 6.563, 11.547], [9.388, 3.879, 10.924], [9.103, 8.836, 6.314], [4.982, 10.013, 13.788], [0.233, 1.522, 9.283], [10.342, 3.314, 7.213], [1.72, 0.768, 11.416], [6.902, 2.27, 10.703], [9.23, 7.217, 6.129], [3.249, 1.119, 11.798], [6.898, 8.065, 12.159], [4.749, 5.353, 10.182], [7.151, 0.863, 9.977], [0.341, 1.448, 10.923], [4.172, 0.146, 9.171], [1.926, 7.037, 11.594], [8.3, 2.754, 11.345], [9.296, 4.385, 9.37], [3.117, 5.95, 12.157], [9.607, 6.354, 12.601], [7.96, 9.428, 8.409], [0.266, 3.08, 11.28], [8.382, 7.508, 12.725], [6.523, 4.466, 5.917], [3.907, 4.44, 5.78], [3.986, 0.092, 6.026], [6.877, 9.787, 9.654], [1.427, 7.761, 5.951], [8.323, 10.082, 6.982], [5.977, 2.036, 12.016], [1.947, 8.172, 12.705], [5.176, 6.732, 6.018], [1.083, 5.178, 8.604], [6.45, 5.825, 8.135], [5.37, 0.556, 8.165], [0.635, 1.822, 20.699], [4.102, 0.687, 19.002], [7.533, 4.389, 22.978], [5.208, 4.588, 12.844], [7.512, 2.089, 20.587], [10.442, 3.626, 17.657], [7.534, 8.17, 24.357], [0.538, 6.923, 22.776], [4.033, 4.394, 22.988], [5.784, 5.505, 23.261], [4.032, 8.172, 24.363], [7.916, 4.092, 14.693], [5.784, 0.261, 23.27], [0.533, 4.394, 22.987], [9.283, 1.624, 24.75], [5.602, 9.746, 17.275], [2.282, 1.628, 24.757], [4.033, 2.924, 24.381], [5.784, 1.626, 24.747], [5.76, 9.804, 19.445], [9.278, 9.83, 19.551], [10.282, 7.565, 16.576], [2.284, 9.321, 24.794], [2.283, 4.073, 24.8], [7.486, 0.581, 19.317], [5.754, 8.304, 20.811], [9.28, 4.069, 24.799], [0.536, 9.648, 22.977], [4.026, 1.675, 22.794], [7.565, 8.569, 19.001], [2.282, 6.878, 24.741], [6.627, 1.866, 16.868], [7.532, 1.671, 22.792], [9.284, 9.65, 17.426], [9.29, 5.736, 21.124], [5.618, 3.091, 20.617], [2.305, 8.312, 20.784], [9.331, 4.584, 19.173], [9.523, 3.045, 20.503], [4.021, 6.924, 22.777], [4.0, 1.884, 20.648], [0.535, 8.171, 24.362], [5.785, 9.317, 24.789], [2.283, 0.267, 23.275], [7.533, 9.644, 22.971], [5.679, 0.546, 21.128], [9.211, 8.346, 20.991], [4.032, 9.648, 22.978], [8.319, 7.477, 17.332], [0.533, 2.924, 24.382], [3.943, 7.099, 20.637], [9.284, 6.874, 24.729], [2.171, 9.638, 19.249], [9.283, 5.504, 23.261], [2.283, 5.511, 23.266], [7.562, 7.214, 20.711], [9.304, 0.61, 21.172], [5.786, 4.07, 24.8], [2.257, 5.853, 21.216], [2.337, 0.491, 21.11], [5.782, 6.877, 24.728], [0.535, 1.676, 22.795], [7.533, 2.922, 24.378], [2.272, 2.923, 20.147], [7.519, 3.526, 19.083], [9.282, 9.314, 24.787], [3.97, 5.705, 19.226], [0.562, 7.044, 20.686], [9.285, 0.261, 23.27], [0.419, 8.544, 19.262], [7.532, 6.917, 22.774], [5.853, 4.771, 19.174], [5.075, 3.372, 15.169], [5.059, 7.954, 16.63], [0.511, 5.754, 19.127], [5.916, 6.521, 17.728], [2.299, 4.456, 18.23], [4.644, 3.466, 18.107], [1.574, 5.184, 15.937], [5.904, 5.761, 21.017], [3.061, 2.086, 16.375], [3.029, 3.95, 14.223], [8.853, 5.467, 16.841], [5.721, 6.995, 11.962], [8.917, 5.051, 11.949], [3.997, 8.527, 18.917], [4.223, 8.979, 14.799], [4.855, 1.797, 16.74], [5.387, 0.845, 14.6], [10.05, 4.464, 15.691], [1.699, 9.346, 17.178], [7.993, 1.527, 14.036], [7.892, 6.079, 19.042], [0.533, 0.566, 19.183], [0.437, 3.292, 14.562], [1.804, 7.615, 14.906], [9.101, 10.106, 13.505], [6.652, 2.918, 13.807]]}, "structure_after_r2SCAN": {"cell_angstrom": [10.5, 10.5, 30.0], "elements": "O O Si Si Si Si O Si O O O Si O O O O O O O O Si Si Si Si O O O O O O O Si O O O O O O Si O Si O O O Si Si Si Si O O Si Si Si O O O Si O O O O O O Si Si Si O O O O O O Hf O O O Hf O Hf O O Hf Hf O Hf O O O O Hf O Hf Hf O O O O O O O O O O O O O O O O Hf O O Hf Hf O Hf O O O O Hf Hf Hf O Hf Hf Hf Hf O O O O O O Hf O O O O Hf Hf O O Hf O U O O La O O O O La O O O O O U O U O O O O O La La U", "tags": "01000011111001110101001001000010001001101101101111101111101100010011000011211122222122212221112211222121211111121222211212121221121122211211212111111111111111111111111111", "positions_angstrom": [[1.488, 1.186, 6.999], [3.863, 1.337, 10.176], [5.208, 3.607, 6.343], [2.001, 6.512, 8.564], [0.108, 1.765, 7.694], [2.524, 10.424, 6.773], [9.737, 0.602, 11.67], [0.639, 9.79, 16.465], [3.255, 2.671, 12.469], [4.068, 10.623, 12.511], [0.661, 10.057, 14.84], [10.142, 4.735, 7.993], [2.964, 9.984, 8.292], [10.272, 6.404, 14.033], [5.244, 9.536, 9.85], [7.488, 8.854, 10.759], [0.076, 7.246, 5.2], [7.597, 8.641, 15.693], [6.92, 10.474, 6.212], [6.495, 9.517, 13.075], [5.449, 0.636, 6.546], [6.545, 5.991, 6.485], [4.837, 5.839, 11.736], [3.738, 6.014, 6.208], [5.057, 3.62, 7.96], [6.55, 3.608, 9.834], [7.717, 6.801, 5.729], [5.443, 2.107, 5.866], [2.614, 6.814, 5.376], [1.752, 9.341, 5.841], [2.344, 7.203, 9.974], [5.653, 4.68, 9.023], [9.348, 0.839, 7.184], [1.266, 7.563, 7.568], [4.102, 7.176, 16.22], [9.539, 5.99, 7.173], [3.376, 6.123, 7.793], [0.43, 6.74, 11.563], [9.416, 3.971, 10.921], [9.103, 8.836, 6.314], [5.148, 10.351, 13.683], [0.215, 1.548, 9.284], [10.342, 3.314, 7.213], [1.727, 0.852, 11.405], [6.936, 2.315, 10.703], [9.23, 7.217, 6.129], [3.251, 1.284, 11.712], [6.951, 8.238, 12.13], [4.802, 5.453, 10.157], [7.192, 0.923, 9.956], [0.33, 1.501, 10.925], [4.172, 0.146, 9.171], [2.023, 7.149, 11.564], [8.288, 2.897, 11.39], [9.279, 4.421, 9.361], [3.216, 6.06, 12.156], [9.651, 6.525, 12.56], [7.96, 9.428, 8.409], [0.271, 3.143, 11.258], [8.416, 7.65, 12.7], [6.523, 4.466, 5.917], [3.907, 4.44, 5.78], [3.986, 0.092, 6.026], [6.889, 9.846, 9.632], [1.427, 7.761, 5.951], [8.323, 10.082, 6.982], [6.052, 2.105, 12.04], [2.162, 8.352, 12.576], [5.176, 6.732, 6.018], [1.083, 5.178, 8.604], [6.45, 5.825, 8.135], [5.37, 0.556, 8.165], [1.171, 2.522, 20.457], [4.57, 1.278, 18.79], [8.07, 5.126, 22.728], [5.4, 4.725, 12.728], [8.068, 2.747, 20.373], [10.913, 4.18, 17.518], [8.071, 8.907, 24.107], [1.075, 7.66, 22.526], [4.57, 5.132, 22.738], [6.321, 6.243, 23.011], [4.568, 8.91, 24.113], [8.157, 4.289, 14.605], [6.321, 0.999, 23.02], [1.07, 5.131, 22.737], [9.82, 2.361, 24.5], [6.0, 10.354, 17.034], [2.819, 2.366, 24.507], [4.57, 3.662, 24.131], [6.32, 2.363, 24.498], [6.316, 10.491, 19.218], [9.807, 10.525, 19.279], [10.727, 8.17, 16.442], [2.82, 10.058, 24.544], [2.82, 4.811, 24.55], [8.016, 1.242, 19.078], [6.277, 9.023, 20.577], [9.817, 4.806, 24.549], [1.073, 10.385, 22.728], [4.563, 2.413, 22.544], [8.042, 9.227, 18.71], [2.819, 7.616, 24.491], [6.936, 2.365, 16.694], [8.069, 2.408, 22.542], [9.81, 10.377, 17.168], [9.837, 6.456, 20.883], [6.18, 3.799, 20.484], [2.852, 9.032, 20.523], [9.846, 5.276, 19.011], [10.048, 3.75, 20.326], [4.558, 7.661, 22.527], [4.522, 2.61, 20.387], [1.072, 8.908, 24.112], [6.322, 10.054, 24.539], [2.82, 1.004, 23.025], [8.07, 10.381, 22.721], [6.209, 1.268, 20.856], [9.713, 9.069, 20.719], [4.568, 10.386, 22.728], [8.746, 8.028, 17.12], [1.07, 3.661, 24.132], [4.469, 7.769, 20.398], [9.821, 7.611, 24.479], [2.679, 10.332, 19.002], [9.82, 6.242, 23.011], [2.82, 6.248, 23.016], [8.08, 7.93, 20.48], [9.828, 1.318, 20.905], [6.323, 4.808, 24.55], [2.795, 6.574, 20.949], [2.873, 1.225, 20.867], [6.318, 7.614, 24.478], [1.072, 2.413, 22.545], [8.07, 3.659, 24.128], [2.787, 3.632, 19.894], [8.054, 4.179, 18.869], [9.819, 10.052, 24.537], [4.544, 6.355, 18.992], [1.094, 7.741, 20.432], [9.822, 0.998, 23.02], [0.94, 9.214, 19.01], [8.068, 7.655, 22.524], [6.355, 5.357, 19.036], [5.362, 3.764, 15.063], [5.474, 8.496, 16.572], [1.042, 6.418, 18.881], [6.552, 7.03, 17.408], [2.835, 5.159, 17.957], [5.09, 3.96, 18.088], [1.892, 5.614, 15.606], [6.428, 6.473, 20.788], [3.328, 2.718, 16.343], [3.18, 4.09, 14.094], [9.28, 5.989, 16.688], [5.742, 7.187, 11.982], [9.004, 5.192, 11.914], [4.546, 9.106, 18.646], [4.474, 9.296, 14.742], [5.148, 2.315, 16.654], [5.554, 1.205, 14.478], [10.34, 4.797, 15.588], [2.201, 9.981, 16.942], [8.208, 1.761, 14.01], [8.413, 6.752, 18.863], [1.072, 1.236, 18.95], [0.682, 3.556, 14.492], [2.2, 7.998, 14.816], [9.204, 10.245, 13.642], [6.893, 3.142, 13.706]]}, "run_times": ["melt and quench of 2 cells with the learned potential PET-MAD, 64 runs (170 atoms): 2,102 to 7,234 s each on 4 vCPUs (AMD EPYC, Intel Xeon).", "r²SCAN relaxation, 128 runs (170 atoms): 391 to 4,549 s each on 16 vCPUs (AMD EPYC, Intel Xeon).", "HSE06 single point, 4 runs (170 atoms): 601 to 2,364 s each on 16 vCPUs (AMD EPYC, Intel Xeon)."]}